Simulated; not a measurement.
{"formula": "Y2Ni3IrP4", "space_group": "P-4m2", "property": "electric field gradients and quadrupole couplings", "method": {"name": "r²SCAN", "program": "our DFT code", "known_error": "These runs use's own PAW data, which differ from the ground state's."}, "notes": ["The gradients are for atoms at rest. Vzz is the tensor's principal value of largest size. A coupling is the size of eQVzz/h, for the isotope's tabulated quadrupole moment Q (Stone, IAEA, INDC(NDS)-0833, 2021). A site's number counts its element's sites in the structure's order.", "Spin–orbit coupling is left out, which can move the gradients at and beside Ir. In our tests it moved some heavy elements' by next to nothing, and Bi's in Bi₂Se₃ by over half."], "caution": "Some of these results are doubtful; see the notes after them.", "values": {"sites": {"Y": {"Vzz_1e21_V_per_m2": 1.34, "asymmetry": 0.81}, "Ni1": {"Vzz_1e21_V_per_m2": 3.42, "asymmetry": 0.0, "isotope": "61Ni", "quadrupole_coupling_size_MHz": 13.4, "highest_NQR_line_MHz": 6.7}, "Ni2": {"Vzz_1e21_V_per_m2": -1.13, "asymmetry": 0.51, "isotope": "61Ni", "quadrupole_coupling_size_MHz": 4.43, "highest_NQR_line_MHz": 2.31}, "Ir": {"Vzz_1e21_V_per_m2": -15.4, "asymmetry": 0.0, "Vzz_axis": "along c", "isotope": "191Ir", "quadrupole_coupling_size_MHz": 303, "highest_NQR_line_MHz": 151}, "P1": {"Vzz_1e21_V_per_m2": -4.95, "asymmetry": 0.0}, "P2": {"Vzz_1e21_V_per_m2": -4.92, "asymmetry": 0.0}, "P3": {"Vzz_1e21_V_per_m2": -1.03, "asymmetry": 0.91}}}, "structure": {"cell": {"a": 4.002, "c": 9.141}, "sites": [["Y", "2g", 0, 0.5, 0.2601], ["Ni", "1a", 0, 0, 0], ["Ni", "2g", 0, 0.5, 0.6151], ["Ir", "1b", 0.5, 0.5, 0], ["P", "1c", 0.5, 0.5, 0.5], ["P", "1d", 0, 0, 0.5], ["P", "2g", 0, 0.5, 0.861]], "relaxed_in": "r²SCAN", "starting_structure": "a calculated one from the Alexandria database"}, "ground_state": {"method": "r²SCAN", "program": "our DFT code", "energy_above_hull_meV_per_atom": 87, "magnetic_order": "none", "kind_of_order_is_decided_in_this_method": false}, "notes_on_the_results": {"notes": ["By Löwdin's projections in our DFT code, Ir's d orbitals hold 8.13 electrons, and dxy + dx²−y² − (dxz + dyz)/2 − dz² is −0.08, with z along the axis of Vzz. These counts move charge from anions to cations, so they compare only between sites with like neighbours, and to about 0.03 electron. A positive imbalance makes Vzz more positive, but uneven p orbitals, which aren't counted, often outweigh it.", "The gradient at Ir is less sure than the known error says.", "The gradient at Ni1 and Ni2 is less sure than the known error says. In our repeats of gradients over 0.3 × 10²¹ V/m² that passed our other checks, our DFT code's and VASP's sizes differed by over a quarter at 17 of 48 sites of Ni, against 4% of the sites of most other elements.", "At Y, Ni1, Ni2, P1, P2 and P3, a coarser mesh of k-points may change the gradient by up to a quarter, or by 0.04 × 10²¹ V/m² where it is small.", "Where the asymmetry is near 1, Vzz's sign and axis say little.", "The remaining notes are on the crystal's structure and ground state.", "The magnetic order is undecided, since the lowest states are too close to rank with confidence."]}, "run_times": {"this_property": ["Our DFT code, r²SCAN single point with electric field gradients (10 atoms, 2,700 k-points): 75 s on 4 vCPUs (Intel Xeon).", "Our DFT code, r²SCAN single point with electric field gradients on a coarser k-mesh as a check (10 atoms, 1,210 k-points): 66 s on 4 vCPUs (Intel Xeon).", "Our DFT code, r²SCAN single point (10 atoms, 800 k-points): 56 s on 4 vCPUs (AMD EPYC).", "Together these used 13 vCPU-minutes."]}}